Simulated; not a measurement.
{"formula": "Na2Cr3Te2Se4", "space_group": "C2/m", "property": "magnetic ground state among collinear orders", "method": {"name": "r²SCAN", "program": "dft", "known_error": "On metals of V to Ni other than oxides and halides in our tests, it told rightly whether a magnet has a net moment or is an antiferromagnet in 82 of 96, made strong magnets' net moments 14% too large on average, and gave moments to 13 of 22 that have no magnetic order. Its competing phases and elements may have used any of our builds. Put on one zero, their energies agreed within 0.13 meV per atom in nine of ten, but about one magnetic run in fifty ended in another state."}, "notes": ["The moments are spins alone, and a site's is that within a sphere whose radius is about 0.4 of its atom's shortest bond.", "A label such as Cr1 counts that element's sites, in the structure's order.", "The values with spin–orbit coupling rest on a further run, with no atom moved and the spins started along c. All the others leave it out.", "The polarisation is averaged over about 0.1 eV.", "Moments that are too large can reverse the polarisation's sign, as they do in iron.", "In our tests r²SCAN made most magnetic metals' net moments too large, a few by over half. A weak moment can be several times too large, and even a large one may not be real.", "Without a U, r²SCAN can turn an insulating sulfide or selenide with moments into a metal, as r²SCAN did GaV₄S₈ in our tests, though most such metals had no gap in HSE06 either."], "caution": "Some of these results are doubtful; see the notes after them.", "structure": {"cell": {"a": 6.501, "b": 11.159, "c": 7.356, "beta": 102.9}, "sites": [["Na", "4g", 0, 0.1951, 0], ["Cr", "2c", 0, 0, 0.5], ["Cr", "4h", 0, 0.3266, 0.5], ["Te", "4i", 0.2819, 0, 0.2724], ["Se", "8j", 0.2186, 0.1644, 0.693]], "relaxed_in": "r²SCAN", "starting_structure": "a calculated one, made by putting other elements into a structure from the Materials Project or the Crystallography Open Database and relaxing it with the learned potential PET-OMat"}, "values": {"magnetic_order": "ferromagnetic", "kind_of_order_is_decided_in_this_method": false, "net_moment_μB_per_formula_unit": 8.26, "magnetisation_T": 0.37, "site_moments_μB": {"Cr1": 2.96, "Cr2": 2.93, "Te": -0.19, "Se": -0.15}, "spin_polarisation_at_fermi_level_percent": 55, "with_spin_orbit": {"sizes_of_spin_moments_μB": {"Cr": 2.94, "Te": 0.18, "Se": 0.14}, "net_spin_moment_μB_per_formula_unit": 8.36}, "without_it_on_the_same_k_points": {"sizes_of_spin_moments_μB": {"Cr": 2.94, "Te": 0.2, "Se": 0.16}, "net_spin_moment_μB_per_formula_unit": 8.19}, "list_of_orders": [{"order": "parallel spins", "energy_meV_per_magnetic_atom": 0}, {"order": "spins opposed in none of the Cr1–Cr2 pairs at 3.64 Å, none of the Cr2–Cr2 pairs at 3.67 Å and all of the Cr1–Cr1 pairs at 7.36 Å", "energy_meV_per_magnetic_atom": 1.6}, {"order": "spins opposed in half of the Cr1–Cr2 pairs at 3.64 Å, 1/4 of the Cr2–Cr2 pairs at 3.67 Å and all of the Cr1–Cr1 pairs at 7.36 Å", "energy_meV_per_magnetic_atom": 26}, {"order": "spins opposed in all of the Cr1–Cr2 pairs at 3.64 Å, all of the Cr2–Cr2 pairs at 3.67 Å and all of the Cr1–Cr1 pairs at 7.36 Å", "energy_meV_per_magnetic_atom": 33}]}, "ground_state": {"method": "r²SCAN", "program": "dft", "energy_above_hull_meV_per_atom": 42}, "notes_on_the_results": {"notes": ["By their coarse meshes of k-points, the list's energies can be several meV off.", "The magnetic order is undecided, since the lowest states are too close to rank with confidence. One of them has opposed spins and no net moment, and the values are for another.", "This is the lowest state found from 16 collinear starts. The list's distances and energies, per Cr, are from rougher runs with fewer k-points, on the structure relaxed from parallel spins. With the full k-points, and relaxed only where that promised a gain, the best other state lies 2.6 meV per Cr higher. The list leaves out further states, from +35 up."]}}